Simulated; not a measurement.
{"formula": "P3N5", "space_group": "C2/c", "property": "electric field gradients and quadrupole couplings", "method": {"name": "r²SCAN", "program": "dft", "known_error": "In our tests on 74 crystals, 83 quadrupole couplings of various elements lay typically 10% from the measured ones, and within 25% four times in five, though small ones can be far off."}, "notes": ["The gradients are for atoms at rest. Vzz is the tensor's principal value of largest size. A coupling is the size of eQVzz/h, for the isotope's tabulated quadrupole moment Q (Stone, IAEA, INDC(NDS)-0833, 2021). A site's number counts its element's sites in the structure's order.", "The remaining notes are on the crystal's structure and ground state.", "A measured crystal that otherwise matches it is reported with a distortion to a lower symmetry, which the calculated one lacks.", "The gap in r²SCAN is typically 20 to 30% too narrow, by our tests."], "caution": "Some of these results are doubtful; see the notes after them.", "structure": {"cell": {"a": 8.132, "b": 5.862, "c": 9.183, "beta": 115.73}, "sites": [["P", "4e", 0, 0.4825, 0.25], ["P", "8f", 0.134, 0.2041, 0.0551], ["N", "4a", 0, 0, 0], ["N", "8f", 0.1315, 0.3612, 0.1914], ["N", "8f", 0.1448, 0.3554, 0.9001]], "relaxed_in": "r²SCAN", "starting_structure": "a measured one from the Crystallography Open Database"}, "values": {"sites": {"P1": {"Vzz_1e21_V_per_m2": -4.9, "asymmetry": 0.56}, "P2": {"Vzz_1e21_V_per_m2": 4.53, "asymmetry": 0.85}, "N1": {"Vzz_1e21_V_per_m2": 7.34, "asymmetry": 0.42, "Vzz_axis": "towards a neighbouring P", "isotope": "14N", "quadrupole_coupling_size_MHz": 3.63, "highest_NQR_line_MHz": 3.1}, "N2": {"Vzz_1e21_V_per_m2": 6.25, "asymmetry": 0.18, "Vzz_axis": "at 17° to its shortest bond (to P)", "isotope": "14N", "quadrupole_coupling_size_MHz": 3.09, "highest_NQR_line_MHz": 2.46}, "N3": {"Vzz_1e21_V_per_m2": -8.17, "asymmetry": 0.04, "Vzz_axis": "at 87° to its shortest bond (to P)", "isotope": "14N", "quadrupole_coupling_size_MHz": 4.04, "highest_NQR_line_MHz": 3.06}}}, "ground_state": {"method": "r²SCAN", "program": "dft", "energy_above_hull_meV_per_atom": 0, "magnetic_order": "none"}, "notes_on_the_results": {"notes": ["By Löwdin's projections, N1's p orbital along the axis of Vzz holds 1.32 electrons, and the two across it 1.67 each on average; N2's p orbital along the axis of Vzz holds 1.31 electrons, and the two across it 1.65 each on average; N3's p orbital along the axis of Vzz holds 1.75 electrons, and the two across it 1.37 each on average. These counts move charge from anions to cations, so they compare only between sites with like neighbours, and to about 0.03 electron. They can explain a change of tens of percent in a gradient, but no smaller one.", "Where the asymmetry is near 1, Vzz's sign and axis say little.", "The remaining notes are on the crystal's structure and ground state.", "The crystal's relaxation began in space group Cc with 16 atoms in the primitive cell, and ended within 0.03 Å of the higher symmetry of space group C2/c."]}, "run_times": {"this_property": ["r²SCAN single point with electric field gradients (16 atoms, 192 k-points): 4 s on 16 vCPUs (AMD EPYC).", "r²SCAN single point (16 atoms, 192 k-points): 6 s on 16 vCPUs (AMD EPYC).", "Together these used 2.7 vCPU-minutes."]}}